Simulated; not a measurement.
{"formula": "BaBi2O6", "space_group": "P-31m", "property": "point defect", "of": {"defect": "Cl on O's site"}, "method": {"name": "HSE06 supercell at one k-point, with the atoms held where r²SCAN left them after a search in PBEsol, and corrected for its size", "program": "VASP 6.6.1, with our DFT code for the band gap and the permittivities, and pydefect 0.10.1 for the correction", "known_error": "Twenty donors' levels were 0.13 eV from measured ones on average, but the eight deeper than 0.1 eV were 0.3 off and the worst 1.2."}, "notes": ["Charges from +1 to −1 were calculated, in a supercell of 54 atoms whose images lie 9.7 Å apart. There, at one mean-value k-point, away from Γ, VASP relaxed ten defect structures with PBEsol, and then, with r²SCAN, the best at each charge that the defect held. A relaxation stops, often at its first step in the second functional, once it is predicted to gain under 4 meV more in the first or 8 meV in the second, and that gain is counted. One that runs out of steps may have up to 50 meV left. The size correction (after Kumagai and Oba) uses a static permittivity of 8.3 to 13.0 by axis.", "Only the nearest neighbours are listed, so longer bonds may be left out.", "In such a compound of Bi, HSE06's gap may be too wide as well as too narrow, and the levels' depths err with it.", "The remaining notes are on the crystal's structure and ground state.", "The gap in r²SCAN is typically 20 to 30% too narrow, by our tests."], "caution": "Some of these results are doubtful; see the notes after them.", "values": {"host_band_gap_eV": 2.82, "stable_charges": null, "transition_levels": [{"charges": "+1/-1", "above_valence_band_eV": null, "below_conduction_band_eV": null}]}, "structure": {"cell": {"a": 5.606, "c": 5.779}, "sites": [["Ba", "1a", 0, 0, 0], ["Bi", "2d", "1/3", "2/3", 0.5], ["O", "6k", 0.3805, 0, 0.295]], "relaxed_in": "r²SCAN", "starting_structure": "a calculated one, made by putting other elements into a structure from the Materials Project or the Crystallography Open Database and relaxing it with the learned potential PET-OMat"}, "ground_state": {"method": "r²SCAN", "program": "our DFT code", "energy_above_hull_meV_per_atom": 0, "magnetic_order": "none"}, "notes_on_the_results": {"notes": ["VASP then ran HSE06 on two of the defect's structures and on the perfect cell, with the atoms held. Those are the states that were stable in r²SCAN or might become so, and the hybrid hasn't tested any other charge. The valence-band top is the perfect cell's highest level, moved by r²SCAN's step from its k-point to the true top, and the gap of 2.8 eV is HSE06's by our DFT code. These values leave out spin–orbit coupling, which widens the ground state's gap by 0.03 eV.", "As the Fermi level rises through the gap, the defect's charge seems to go from +1 to −1. (+1/−1) isn't settled: at a charge of 0, the search for a trapped electron found only one that has at most a quarter of its orbital on any one atom, and whose depth this method can't give. Such a carrier can still be a small polaron that one atom shares with its neighbours. By r²SCAN or r²SCAN+rVV10, with the self-interaction taken out, most that we examined had over two thirds of their orbital on seven atoms. Whatever that state's energy, the charges +1 and −1 cross 2.65 eV above the valence-band top and 0.16 eV below the conduction-band bottom, so the donor level is at least that deep. The charge of −1 may not be stable at all, since the state at a charge of 0 may lie lower.", "Counting from the valence-band top, the study from r²SCAN's energies, in the same gap, has (+1/−1) unsettled at 2.69 eV. Not all of that study's levels are settled.", "At a charge of +1, it has 2 Bi at 2.68 Å, 2 Ba at 3.04 to 3.49 Å and 6 O at 3.04 to 3.23 Å, where O had 2 Bi at 2.11 Å, 5 O at 2.72 to 3.03 Å and 1 Ba at 2.73 Å, and lies 0.7 Å off the site. At a charge of −1, it has 2 Bi at 2.70 to 2.98 Å, 4 O at 2.89 to 3.20 Å and 2 Ba at 3.02 to 3.33 Å, where O had 2 Bi at 2.11 Å, 1 Ba at 2.73 Å and 2 O at 3.03 Å, and lies 1.0 Å off the site.", "The remaining notes are on the crystal's structure and ground state.", "Learned potentials relaxed some other structures of this formula and put them higher, and DFT didn't calculate them, so one may still be lower."]}, "run_times": {"this_property": ["Our DFT code, HSE06 single point with band energies (9 atoms, 4×4×4 k-mesh, bands at 2 k-points): 25 s on 16 vCPUs (AMD EPYC).", "Our DFT code, r²SCAN single point with band energies (9 atoms, 5×5×5 k-mesh, bands at 4 k-points): 10 s on 4 vCPUs (AMD EPYC).", "Our DFT code, r²SCAN DFPT Γ-point phonons, permittivity and Born charges with their ground state (9 atoms, 5×5×5 k-mesh, further k-points of its own for the field's response): 27 s on 16 vCPUs (AMD EPYC).", "pydefect, finite-size charge corrections, 14 runs: 2 to 3 s each on 4 vCPUs, summing to 29 s.", "Its runs, timed or not, include those on the perfect crystal, and the semilocal search for the defect's structures."]}}